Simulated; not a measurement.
{"formula": "VAsO4", "space_group": "Pnna", "property": "spin–orbit splittings at the band edges", "method": {"name": "r²SCAN with spin–orbit coupling", "program": "dft", "known_error": "In our tests on 11 semiconductors with no atom heavier than tellurium, r²SCAN's split-off energies were typically 5% under the measured ones (in Carrier and Wei, arXiv:cond-mat/0403409), while its gaps are usually too narrow, and its spin splittings have had only one test against measurement (Sakano et al., arXiv:1205.3005)."}, "notes": ["The bands, and so the gap, were made self-consistent with spin–orbit coupling, with no atom moved.", "The crystal has an inversion, which with time reversal keeps every level twofold, so no band's spins are split.", "Coordinates of k are in the reciprocal axes of the conventional cell.", "The remaining notes are on the crystal's structure and ground state.", "The gap in r²SCAN is typically 20 to 30% too narrow, by our tests."], "values": {"r²SCAN_gap_without_the_coupling_eV": 1.68, "r²SCAN_gap_with_the_coupling_eV": 1.68, "valence_top_at": "near k = (0, 0, 0.21)", "conduction_bottom_at": "near k = (0.5, 0.21, 0.5)", "valence_spin_splitting_meV": 0, "valence_spin_splitting_coefficient_α_eV_Å": 0, "conduction_spin_splitting_meV": 0, "conduction_spin_splitting_coefficient_α_eV_Å": 0}, "structure": {"cell": {"a": 5.363, "b": 11.199, "c": 4.777}, "sites": [["V", "4d", 0.1579, 0.25, 0.25], ["As", "4c", 0.25, 0, 0.6595], ["O", "8e", 0.0839, 0.0937, 0.4117], ["O", "8e", 0.154, 0.7029, 0.4995]], "relaxed_in": "r²SCAN", "starting_structure": "a guess, made by putting other elements into a known structure and scaling its cell"}, "ground_state": {"method": "r²SCAN", "program": "dft", "energy_above_hull_meV_per_atom": 44, "magnetic_order": "none"}, "notes_on_the_results": {"notes": ["Without the coupling, neither edge is a threefold level that lies clear of the other bands, so no split-off energy is given."]}, "run_times": {"this_property": ["r²SCAN+SOC single point with band energies (24 atoms, 32 k-points, with a search for the band edges over many further k-points): 18 s on 16 vCPUs (AMD EPYC)."]}}